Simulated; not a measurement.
{"film": "amorphous Ga–Zn oxide (Ga:Zn = 1:5)", "defect": "one H in an oxygen vacancy", "method": "Plane-wave PAW DFT in VASP 6.6.1, with the potentials In_d, Ga_d_GW, Zn, O and H, at 450 eV, in a periodic amorphous cell of about 72 metal atoms, made self-consistent at the one k-point (¼, ¼, ¼). Each run begins with a rough one in PBEsol, which in a charged cell gives a BRMIX warning, as it starts from neutral atoms. Every run is a single point at a structure that r²SCAN relaxed in our DFT code, in a cell that a learned potential had quenched. A defect's structure is a minimum from a search about one site. It needn't be the lowest there, nor its charge the stable one. The cell has one defect for about 100 O, and a uniform background cancels any charge. Its O are matched to the perfect film's by the least movement, which also names any vacant site, and a distance from the defect is from the nearest of that site and its H. r²SCAN and LAK are meta-GGAs, and HSE06 is a screened hybrid. A quadrupole coupling, as NMR sees it, is C_Q = eQV_zz/h, where V_zz is the largest principal value in size of the electric field gradient at the nucleus, with the atoms at rest and no spin. η is that tensor's asymmetry, from 0 to 1, and near 1 the sign of C_Q means little. Q is 2.85783 for ²H, −25.58 for ¹⁷O, 772 for ¹¹⁵In, 107 for ⁷¹Ga and 122 for ⁶⁷Zn, in mb (Pyykkö, Mol. Phys. 116, 1328, 2018), the last good to 8%. The cores are frozen, so their polarisation is left out. The atoms described are any H, any hydroxyl's O, the nearest metal to any H on metal and, where electrons are trapped, the nearby metal or pair of metals whose spheres gain most s electrons in r²SCAN. Beside an H, those must also match the metals that hold the electrons in our DFT code. If that leaves no O or no metal, the most changed one is added, which is that within 4 Å whose 1s level the defect moves most, up or down. In, Ga and Zn count as bonded to O within 2.65, 2.35 and 2.5 Å, and to H within 2.45, 2.2 and 2.25, and H to O within 1.3.", "film's_making": "The film is modelled by 7 cubic, periodic and stoichiometric cells of 150 atoms, with no surface and no hydrogen of their own. A learned potential cooled each from a melt, at 30 K/ps from 1,900 to 700 K, at no pressure. Most compositions were cooled more slowly, but those like this one then tend to crystallise. 1 more of this film's cells was dropped for beginning to crystallise. r²SCAN relaxed the cells to zero pressure, though a cube keeps a shear stress of about 1 GPa, and aged them: it put a vacancy (neutral, and +2) or a proton at each O, or a hydride beside each metal atom, relaxed, undid that and relaxed again, and kept any form that was over 0.04 eV lower with no O–O or metal–metal bond. A wider search can still find lower ones. A sputtered or ALD film isn't made so, and its structure may differ.", "known_errors": "Against PySCF's r²SCAN with all electrons in 11 small molecules, the gradients at In, Ga and Zn were on average 10 to 12% too small with the usual potentials, and 2 to 4% with semicore ones, which free the next s and p shells. With either they were about 4% too small at O, and 3% too large at H. In four cells of amorphous InGaZnO₄, semicore potentials raised In's by 10%, Ga's by 9% and Zn's by 4%. No value here is corrected for that. In five defects' cells with the usual potentials, a cutoff of 600 eV or four k-points moved an element's in r²SCAN by under 1% on average. No larger cell was tried, and no second code has repeated a film.", "lab_check": "Against seven measured couplings of Zn, Ga and O in crystalline oxides and hydroxides, r²SCAN's median miss was 20%, which misses our bar of 15%, LAK's 20% and HSE06's 18%. r²SCAN's were 20 to 26% too small at three Ga, 43% at the one Zn, and up to 17% too large at three O. With semicore potentials, which we tried afterwards, its median miss was 18%. We found none at In or H, or in a film.", "series": "Quadrupole couplings: single H atoms in oxygen vacancies in amorphous Ga–Zn oxide (Ga:Zn = 1:5)", "cell": {"name": "cell 3, site 119", "atoms_with_no_defect": "Ga12 Zn60 O78", "side_Å": 12.41, "film's_density_g/cm³": 5.27}, "charge": "−1", "hydrogen_is": "H on metal", "metals_about_the_vacant_site_in_the_perfect_film": "GaZn2", "atoms_within_4_Å_of_the_defect_or_described_below,_by_their_numbers_in_this_cell,_xyz_in_Å": "the vacant site: -1.71 0.43 -0.02; H 149: 0.00 0.00 0.00; Ga 6: -3.12 0.58 0.56; Zn 17: -1.37 -0.55 -1.16; Zn 65: -0.21 1.61 0.08; O 146: -0.05 -2.18 -1.21; O 78: 1.88 1.93 -0.15; O 93: -0.12 0.25 -2.69; O 135: -2.85 0.36 2.44; O 122: -1.04 2.95 -1.17; Zn 54: 1.46 -2.48 0.08; O 94: -0.15 2.27 1.87; Zn 15: 2.83 0.42 -0.72; Zn 66: 1.15 -1.25 -2.48; O 133: -3.70 2.47 0.96; O 134: -3.00 -1.29 -2.26; Zn 40: -2.66 3.40 -0.34; O 105: 2.61 -1.46 -1.17; Zn 51: -0.95 1.03 3.07; O 81: -4.86 -0.39 0.29; Zn 29: 1.74 2.08 1.87; Zn 53: 0.35 2.15 -2.52; O 116: 2.66 0.40 2.39; O 87: 2.22 -2.40 1.89; Zn 57: -4.84 -0.92 -1.69; Zn 23: -3.20 -1.44 2.98; Zn 37: 1.61 -0.94 3.36; O 72: -0.16 -0.49 3.87", "about_this_form": ["In r²SCAN this form's highest filled level lies over the conduction edge or within 0.3 eV of it, so in a larger cell the band may take its electrons.", "Its H is bonded as at charge +1, and metals nearby trap the two further electrons. Except in Ga-rich films with no In, such forms nearly always lie over their site's form at +1 in HSE06, even with the Fermi level at the conduction edge."], "nuclei": [{"nucleus": "²H of atom 149", "is": "an H on metal", "neighbours_(and_how_many_O_each_metal_has)": "Zn at 1.63 Å (3 O), Zn at 1.87 Å (3 O); nearest O at 2.49 and 2.70 Å", "C_Q_MHz": {"r²SCAN": 0.046, "LAK": 0.048, "HSE06": 0.047}, "η": {"r²SCAN": 0.53, "LAK": 0.54, "HSE06": 0.58}}, {"nucleus": "¹⁷O of atom 135", "is": "the most changed O within 4 Å", "neighbours_(and_how_many_O_each_metal_has)": "Ga at 1.92 Å (3 O), Zn at 1.92 Å (4 O), Zn at 2.11 Å (4 O), Zn at 2.16 Å (5 O)", "from_the_defect_Å": 2.72, "in_the_perfect_film": "Ga at 1.87 Å (4 O), Zn at 1.97 Å (4 O), Zn at 2.11 Å (4 O), Zn at 2.20 Å (4 O)", "moved_from_there_Å": 0.31, "in_the_perfect_film_in_r²SCAN": {"C_Q_MHz": 2.85, "η": 0.41}, "C_Q_MHz": {"r²SCAN": 2.04, "LAK": 1.93, "HSE06": 2.15}, "η": {"r²SCAN": 0.57, "LAK": 0.56, "HSE06": 0.56}}, {"nucleus": "⁶⁷Zn of atom 65", "is": "the nearest metal to an H on metal", "neighbours": "O at 1.91, 2.01 and 2.13 Å; H at 1.63 Å; nearest metal Zn at 2.69 Å", "from_the_defect_Å": 1.63, "in_the_perfect_film": "O at 1.87, 1.92, 1.98 and 2.34 Å; nearest metal Zn at 2.75 Å", "moved_from_there_Å": 0.64, "in_the_perfect_film_in_r²SCAN": {"C_Q_MHz": 37.7, "η": 0.78}, "C_Q_MHz": {"r²SCAN": 25.3, "LAK": 25.8, "HSE06": 25.9}, "η": {"r²SCAN": 0.51, "LAK": 0.51, "HSE06": 0.55}}, {"nucleus": "⁷¹Ga of atom 6", "is": "a metal with a share of the trapped electrons", "neighbours": "O at 1.92, 2.01 and 2.02 Å; nearest metal Zn at 2.70 Å", "from_the_defect_Å": 1.53, "in_the_perfect_film": "O at 1.80, 1.85, 1.87 and 1.92 Å; nearest metal Zn at 3.04 Å", "moved_from_there_Å": 0.33, "s_electrons_gained_in_r²SCAN": 0.18, "in_the_perfect_film_in_r²SCAN": {"C_Q_MHz": 12.5, "η": 0.89}, "C_Q_MHz": {"r²SCAN": -27.0, "LAK": -28.3, "HSE06": -28.7}, "η": {"r²SCAN": 0.24, "LAK": 0.23, "HSE06": 0.23}}], "other_atoms_within_4_Å": {"columns": "the atom (and its neighbours), its distance from the defect in Å, C_Q in MHz in the perfect film in r²SCAN, the same here in r²SCAN, LAK and HSE06, and η here in r²SCAN", "rows": ["Zn 17 (3 O and 1 H, was 4 O) 1.54 -16.3 17.1 17.9 18.2 0.52", "O 146 (Zn4) 2.49 2.15 2.21 2.20 2.22 0.13", "O 78 (Zn4) 2.70 1.99 2.00 1.96 2.02 0.31", "O 93 (Zn4) 2.71 -1.74 -1.60 -1.55 -1.57 0.09", "O 122 (Zn4) 2.85 3.62 4.80 4.36 5.01 0.47", "Zn 54 (4 O) 2.88 -19.3 -20.3 -20.5 -21.5 0.75", "O 94 (Zn3) 2.94 2.65 2.24 2.05 2.26 0.44", "Zn 15 (4 O) 2.95 -28.4 -31.1 -31.5 -32.7 0.36", "Zn 66 (4 O) 3.01 30.8 30.8 31.4 31.0 0.13", "O 133 (GaZn3, was GaZn2) 3.01 4.90 2.61 2.37 2.69 0.77", "O 134 (GaZn3) 3.11 2.01 1.92 1.96 1.95 0.79", "Zn 40 (3 O, was 4 O) 3.14 21.3 47.1 48.1 47.9 0.51", "O 105 (Zn4) 3.21 1.71 1.73 1.68 1.79 0.78", "Zn 51 (4 O) 3.23 27.7 -23.6 -23.8 -24.8 0.92", "O 81 (Ga2Zn2) 3.27 2.18 1.37 1.28 1.45 0.92", "Zn 29 (4 O) 3.29 -20.8 -22.4 -22.4 -23.6 0.58", "Zn 53 (4 O) 3.33 -22.4 -25.2 -25.5 -26.5 0.80", "O 116 (Zn4) 3.60 2.37 2.64 2.46 2.73 0.90", "O 87 (Zn4) 3.78 2.05 2.15 1.94 2.24 0.24", "Zn 57 (4 O) 3.80 -21.6 -19.3 -19.6 -20.2 0.76", "Zn 23 (4 O) 3.84 27.3 31.5 32.2 32.2 0.47", "Zn 37 (4 O) 3.84 20.9 21.0 21.5 21.7 0.91", "O 72 (Zn3) 3.91 4.74 4.77 4.31 4.96 0.39"]}, "run_times": ["r²SCAN ground state, with core levels and field gradients, in VASP, 2 runs (150 atoms): 329 to 441 s each on 16 vCPUs (AMD EPYC, Intel Xeon).", "LAK ground state, with core levels and field gradients, in VASP (150 atoms): 514 s on 16 vCPUs (AMD EPYC).", "HSE06 ground state, with core levels and field gradients, in VASP (150 atoms): 2,618 s on 16 vCPUs (AMD EPYC)."]}